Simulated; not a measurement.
{"formula": "CoRh2S4", "space_group": "Fd-3m", "property": "surface energy and band edges", "of": {"face": "(1 1 0)", "terminations": ["CoRhS2, with S at 1.61 Å beneath it as cut", "S, with Rh at 0.12 Å beneath it as cut"]}, "method": {"name": "r²SCAN on a slab, with HSE06 for the band edges that are marked so", "program": "dft", "known_error": "Magnets with a gap are untested, and on ten faces of other crystals ionisation energies were on average 0.8 eV too low in r²SCAN and 0.4 eV off in HSE06, and up to 1.7 and 1.1 too low."}, "notes": ["Those differ slightly, which adds to the error of any difference between the runs, and can by itself fail a check.", "The slab was started in the crystal's magnetic order, and no other was tried at the face.", "The band edges given are the crystal's own.", "The surface stress is rough: in our test on one face of a metal, it went from 0.8 to 1.9 N/m with the mesh and the thickness.", "The moments are sizes, for each element's outermost atoms, however deep those lie. Each is within a sphere whose radius is about 0.4 of its atom's shortest bond, so a change in that bond at the face changes the value by that alone.", "The cut breaks 11.7 Rh–S (2.37 Å) and 2.9 Co–S (2.28 Å) bonds per nm², for the two new faces together.", "The slab's two sides differ, so its energy and stress are their means, and any pair of numbers is in the order of the terminations.", "The slab's atoms weren't shaken in DFT, so any distortion that orders the orbitals at the face may have been missed. In our tests with a U on six faces whose ions have a choice of orbitals, shaking lowered two surface energies, by 12 and 23%.", "The slab is bare and stoichiometric. A learned potential (PET-OMat) chose its cut and starting positions, from which r²SCAN relaxed it, with its middle held. A reconstruction may have been missed.", "The remaining notes are on the crystal's structure and ground state.", "r²SCAN's large moments can open a gap in a chalcogenide or pnictide of Fe, Co or Ni that is really a metal, as FeSe is, though a real gap may also be over twice as wide.", "r²SCAN can choose the wrong magnetic order, or give one to a crystal that really has none."], "caution": "Some of these results are doubtful; see the notes after them.", "values": {"mean_surface_energy_J_per_m2": 1.14, "ionisation_energy_eV": [5.65, 5.36], "electron_affinity_eV": [5.18, 4.89], "ionisation_energy_hse06_eV": [6.26, 6.05], "electron_affinity_hse06_eV": [4.83, 4.61], "work_function_eV": [5.4, 5.11], "mean_tensile_surface_stress_averaged_over_directions_N_per_m": 0.3, "outer_atoms_move_out_from_slab_middle_A": [{"Co": -0.79, "Rh": -0.21, "S": 0.06}, {"S": -0.1}], "moment_within_spheres_of_topmost_atoms_μB": [{"Co": 2.14}, {"Co": 2.05}], "their_moment_within_spheres_in_the_crystal_μB": [{"Co": 2.11}, {"Co": 2.11}]}, "structure": {"origin_choice": 2, "cell": {"a": 9.822}, "sites": [["Co", "8a", 0.125, 0.125, 0.125], ["Rh", "16d", 0.5, 0.5, 0.5], ["S", "32e", 0.2589, 0.2589, 0.2589]], "relaxed_in": "r²SCAN", "starting_structure": "a calculated one from the Materials Project", "slab": {"atoms": 70, "thickness_A": 17.4, "surface_cell": {"a": 6.95, "b": 9.82, "gamma": 90.0}}}, "ground_state": {"method": "r²SCAN", "program": "dft", "energy_above_hull_meV_per_atom": 0, "magnetic_order": "antiferromagnetic"}, "notes_on_the_results": {"notes": ["Relaxing forms new S–S bonds of 2.18 Å.", "The slab has next to no gap. That may be because its faces have states of their own or charge passes between them, but also because its d or f electrons have filled other orbitals than in the crystal, so all its values are doubtful.", "HSE06 was run on a mesh that is coarse for a slab with no gap, so its band edges are less sure."]}, "run_times": {"this_property": ["The learned potential PET-OMat, first guess at the structure, which DFT may not use (14 atoms): 7 s on 4 vCPUs (Intel Xeon).", "The learned potential PET-OMat, screening and relaxations of candidate slabs, 4 runs: from 60 s (at most 96 atoms, 1 face) to 6.6 min (at most 96 atoms, 7 faces) on 16 vCPUs, summing to 13 min.", "r²SCAN single point, 16 runs (spin-polarised): from 22 s (42 atoms, 9 k-points, cell with vacuum) to 11 min (84 atoms, 15 k-points, cell with vacuum) on 16 vCPUs (AMD EPYC), summing to 76 min.", "r²SCAN single point, 3 runs (14 atoms, spin-polarised): from 68 s (150 k-points) to 1.9 min (180 k-points) on 4 vCPUs (AMD EPYC), summing to 4.3 min.", "r²SCAN single point, 2 runs (84 atoms, spin-polarised, cell with vacuum): 7.4 min (40 k-points) and 9.6 min (64 k-points) on 32 vCPUs (AMD EPYC).", "r²SCAN relaxation in a fixed cell, 8 runs (spin-polarised, cell with vacuum): from 74 s (42 atoms, 16 k-points, 7 steps) to 8.6 min (70 atoms, 24 k-points, 5 steps) on 16 vCPUs (AMD EPYC), summing to 35 min.", "HSE06 single point with band energies (14 atoms, 3×3×3 k-mesh, bands at 4 k-points, spin-polarised): 63 s on 16 vCPUs (AMD EPYC).", "r²SCAN single point with band energies, 2 runs (14 atoms, bands at 1 k-point, spin-polarised): 12 s (3×3×3 k-mesh) and 19 s (5×5×5 k-mesh) on 4 vCPUs (AMD EPYC).", "r²SCAN single point with band energies (70 atoms, 48 k-points, bands at 17 k-points, spin-polarised, cell with vacuum): 11 min on 16 vCPUs (AMD EPYC).", "HSE06 single point, with its SCF unconverged (42 atoms, 9 k-points, spin-polarised, cell with vacuum): 7.6 min on 16 vCPUs (AMD EPYC).", "HSE06 single point, with its SCF unconverged (56 atoms, 6 k-points, spin-polarised, cell with vacuum): 7.0 min on 32 vCPUs (AMD EPYC).", "HSE06 single point, 2 runs (42 atoms, 9 k-points, spin-polarised, cell with vacuum): 2.1 to 2.9 h each on 16 vCPUs (AMD EPYC).", "HSE06 single point (56 atoms, 6 k-points, spin-polarised, cell with vacuum): 4.0 h on 32 vCPUs (AMD EPYC).", "r²SCAN single point (70 atoms, 15 k-points, spin-polarised, cell with vacuum): 17 min on 16 vCPUs (AMD EPYC).", "r²SCAN relaxation in a fixed cell, with its SCF unconverged (84 atoms, 18 k-points, spin-polarised, cell with vacuum, 3 steps): 6.3 h on 16 vCPUs (AMD EPYC).", "r²SCAN relaxation in a fixed cell (84 atoms, 18 k-points, spin-polarised, cell with vacuum, 4 steps): 5.6 h on 32 vCPUs (Intel Xeon).", "Together these used 542 vCPU-hours.", "These runs were for 3 cuts of its faces together."]}}